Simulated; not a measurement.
{"formula": "UO", "space_group": "C2/m", "property": "the band gap in LAK, TASK, mTASK or HLE17, semilocal stand-ins for a hybrid", "method": {"name": "a meta-GGA made for gaps, starting from the crystal as relaxed in r²SCAN+U (U = 1 eV on uranium)", "program": "VASP 6.6.1", "settings": {"functional": "mTASK"}, "run_in": "mTASK", "in_general": "Each meta-GGA is self-consistent on the ground state's structure and magnetic order, without spin–orbit coupling. Against measured gaps, our mean signed errors for s–p semiconductors and for insulators over 4.5 eV were: TASK +0.1 and −0.5 eV, mTASK +0.4 and +0.5, LAK −0.2 and −2.4, HLE17 −0.3 and −1.7, and r²SCAN −0.6 and −2.5. All were low for oxides with empty d shells, and TASK averaged −0.7 in oxides and fluorides. VASP gives the levels, and our own scripts find the band edges. Any check in GPAW calls Libxc through a wrapper of our own for LAK and HLE17, and makes some of its PAW files afresh.", "caveats": ["In an insulator, potentials of this kind put the f levels of U too near the Fermi level. So a real gap that involves them usually comes out too small, and is often missing where the shell holds electrons.", "Rock-salt UO is known only with some C or N in place of O. This is the ideal pure compound."]}, "notes": ["In an insulator, potentials of this kind put the f levels of U too near the Fermi level. So a real gap that involves them usually comes out too small, and is often missing where the shell holds electrons."], "caution": "Some of these results are doubtful; see the notes after them.", "values": {"band_gap_in_mTASK_in_eV": 0, "excess_of_the_least_direct_gap_over_the_band_gap_in_mTASK_in_eV": null}, "structure": {"cell": {"a": 5.926, "b": 3.45, "c": 3.63, "beta": 122.95}, "sites": [["U", "2a", 0, 0, 0], ["O", "2d", 0, 0.5, 0.5]], "relaxed_in": "r²SCAN+U (U = 1 eV on uranium)", "starting_structure": "a calculated one from the Materials Project"}, "notes_on_the_results": {"notes": ["Band gap in mTASK, by VASP, on the structure and in the magnetic order that r²SCAN+U gave: none, as the valence and conduction bands overlap, by at least 0.11 eV. It keeps the ground state's symmetry and order of moments, so a gapped state with the orbitals or the charges ordered otherwise would be missed. It has no U, but was started by a run in r²SCAN with one, in the ground state's filling of the f orbitals, and ended with markedly different occupations.", "Band gap in r²SCAN+U itself, by our DFT code in the ground state: none, as the valence and conduction bands overlap, by at least 0.37 eV.", "Moments within atomic spheres in mTASK: U 2.36 μB (r²SCAN+U has 2.33)."], "on_the_method": {"caveats": ["The run that gave this gap has no U, but was started by a run in r²SCAN with one, in the ground state's filling of the f orbitals, and ended with markedly different occupations."]}}, "run_times": {"this_calculation": ["VASP, mTASK ground state and band-edge search, including its r²SCAN+U start (4 atoms, 360 k-points, spin-polarised): 18 min on 16 vCPUs (AMD EPYC)."]}}